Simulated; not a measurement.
{"formula": "Cu2FeSiSe4", "space_group": "I-42m", "property": "phonon spectrum", "method": {"name": "harmonic phonons by finite displacements in r²SCAN", "program": "The DFT code for the forces and phonopy 4.13 for the interpolation, with our own scripts for the force constants and sums", "known_error": "In our tests of r²SCAN on magnetic insulators, mostly with a U, the highest optical frequency at Γ, without any longitudinal shift, was typically 1% from the measured one and at worst 35% (17 crystals), and the entropy, which lacks the spins' part, up to 22% too low (4)."}, "notes": ["The force constants are from frozen waves at 6 distinct wavevectors, on a superlattice that is at least 11 Å across.", "Its magnetic state has less symmetry than its space group, as has any distortion that comes with it, which can split modes, and where it makes two kinds of one named point, the softer is listed.", "The LO–TO splitting is from Born charges and ε∞ found by perturbation theory with PBEsol+U, on the crystal as relaxed in PBEsol+U, with a U of 3.5 eV on Fe, so the longitudinal modes and the highest frequency are less sure than the rest.", "The optical frequencies at Γ are without the shift of the longitudinal modes.", "The sums over the modes are given whether or not the crystal survives to each temperature, and leave out anharmonicity, thermal expansion and the spins' part.", "An instability between the calculated wavevectors could be missed, as could a weak one to a uniform strain.", "The Debye temperature is that of a Debye spectrum with the same mean frequency, and can lie far from the usual one, which rests on the sound waves.", "The dispersion's lines are in the reciprocal axes of the conventional cell, and run from Γ up to the wave that doubles the primitive cell. A point with * is interpolated, which is least sure for the lowest branches, and can make a real mode imaginary. At ζ = 0 the longitudinal modes have their shift for that direction. The moments make some equivalent directions unlike. Each line is only one of those, and its indices don't say which.", "Wavevectors q are in the reciprocal axes of the conventional cell.", "The remaining notes are on the crystal's structure and ground state.", "r²SCAN can choose the wrong magnetic order, or give one to a crystal that really has none."], "caution": "The crystal's structure or ground state is in some doubt; see the notes after the results.", "structure": {"cell": {"a": 5.563, "c": 10.885}, "sites": [["Cu", "4d", 0, 0.5, 0.25], ["Fe", "2a", 0, 0, 0], ["Si", "2b", 0, 0, 0.5], ["Se", "8i", 0.2384, 0.2384, 0.3758]], "relaxed_in": "r²SCAN", "starting_structure": "a calculated one from the Materials Project"}, "values": {"has_imaginary_modes": false, "highest_frequency_cm-1": 407, "optical_frequencies_at_gamma_cm-1": [69, 69, 74, 100, 100, 103, 159, 175, 175, 179, 180, 198, 198, 208, 218, 219, 219, 234, 380, 380, 396], "highest_longitudinal_frequency_at_gamma_cm-1": 407, "frequencies_at_zone_boundary_cm-1": {"q = (1/2, 1/2, 0)": [50, 59, 60, 60, 62, 69, 89, 91, 147, 149, 154, 165, 189, 192, 199, 205, 208, 211, 219, 219, 234, 385, 393, 401], "q = (1/2, 0, 1/2)": [54, 56, 64, 66, 85, 93, 94, 112, 130, 135, 152, 164, 177, 193, 196, 202, 208, 210, 219, 227, 228, 384, 387, 396], "q = (0, 0, 1)": [55, 55, 61, 70, 70, 86, 86, 87, 116, 125, 177, 177, 191, 197, 198, 198, 204, 207, 217, 217, 229, 389, 389, 406]}, "dispersion_cm-1": {"(ζ, 0, 0)": {"ζ = 0": [0, 0, 0, 69, 69, 74, 100, 100, 103, 159, 175, 176, 179, 180, 198, 199, 208, 218, 219, 227, 234, 381, 392, 396], "ζ = 1/4*": [34, 41, 60, 66, 73, 78, 96, 100, 108, 160, 162, 169, 180, 184, 199, 203, 207, 215, 219, 228, 231, 383, 390, 393], "ζ = 1/2*": [56, 57, 65, 66, 84, 93, 94, 111, 123, 140, 151, 166, 177, 190, 201, 202, 206, 210, 219, 227, 230, 385, 387, 395], "ζ = 3/4*": [56, 60, 62, 70, 78, 89, 89, 98, 122, 133, 162, 173, 182, 195, 198, 202, 204, 204, 218, 225, 228, 388, 392, 397], "ζ = 1": [55, 55, 61, 70, 70, 86, 86, 87, 116, 125, 177, 177, 191, 197, 198, 198, 204, 207, 217, 217, 229, 389, 389, 406]}, "(ζ, ζ, 0)": {"ζ = 0": [0, 0, 0, 69, 69, 74, 100, 100, 103, 159, 175, 176, 179, 180, 198, 199, 208, 218, 219, 227, 234, 381, 392, 396], "ζ = 1/8*": [22, 28, 47, 68, 71, 73, 97, 100, 107, 160, 166, 172, 182, 182, 198, 202, 207, 216, 219, 226, 234, 382, 392, 393], "ζ = 1/4*": [38, 53, 67, 68, 70, 82, 86, 102, 113, 154, 160, 168, 182, 186, 198, 206, 207, 213, 219, 226, 231, 387, 390, 392], "ζ = 3/8*": [48, 62, 63, 65, 67, 73, 87, 92, 133, 152, 158, 165, 184, 190, 198, 208, 208, 210, 219, 223, 232, 387, 391, 397], "ζ = 1/2": [50, 59, 60, 60, 62, 69, 89, 91, 147, 149, 154, 165, 189, 192, 199, 205, 208, 211, 219, 219, 234, 385, 393, 401]}, "(0, 0, ζ)": {"ζ = 0": [0, 0, 0, 69, 69, 74, 100, 100, 103, 161, 175, 175, 179, 180, 198, 198, 208, 218, 219, 219, 235, 381, 381, 407], "ζ = 1/4*": [19, 19, 33, 69, 69, 72, 99, 99, 101, 159, 175, 175, 181, 182, 198, 198, 207, 217, 218, 219, 235, 382, 382, 406], "ζ = 1/2*": [36, 36, 63, 68, 69, 70, 94, 95, 98, 151, 176, 176, 186, 186, 198, 198, 206, 213, 218, 218, 233, 385, 385, 406], "ζ = 3/4*": [49, 49, 63, 70, 70, 84, 89, 89, 101, 139, 176, 176, 189, 192, 198, 198, 206, 208, 217, 217, 231, 388, 388, 406], "ζ = 1": [55, 55, 61, 70, 70, 86, 86, 87, 116, 125, 177, 177, 191, 197, 198, 198, 204, 207, 217, 217, 229, 389, 389, 406]}}, "density_of_states": {"bin_width_cm-1": 25, "percent_of_modes": [0, 3, 16, 12, 4, 4, 10, 13, 18, 7, 0, 0, 0, 0, 0, 12, 1]}, "mean_frequency_cm-1": 175, "mean_frequency_by_element_cm-1": {"Cu": 124, "Fe": 166, "Si": 344, "Se": 161}, "debye_temperature_of_the_mean_frequency_K": 337, "widest_gap_cm-1": 145, "branch_groups": [{"branches": 21, "range_cm-1": [0, 235], "kinetic_energy_percent": {"Se": 55, "Cu": 29, "Fe": 14}}, {"branches": 3, "range_cm-1": [380, 407], "kinetic_energy_percent": {"Si": 84, "Se": 16}}], "zero_point_energy_meV_per_atom": 32.6, "vibrational_free_energy_meV_per_atom": {"50 K": 32, "100 K": 27, "200 K": 7, "298 K": -23, "600 K": -160, "1000 K": -400}, "vibrational_entropy_J_per_K_mol_atoms": {"50 K": 4.4, "100 K": 12.5, "200 K": 25.5, "298 K": 34.4, "600 K": 51.1, "1000 K": 63.7}, "isochoric_heat_capacity_J_per_K_mol_atoms": {"50 K": 7.9, "100 K": 15.5, "200 K": 21.4, "298 K": 23.2, "600 K": 24.5, "1000 K": 24.8}, "isochoric_specific_heat_at_298_K_J_per_g_K": 0.352, "mean_on_site_force_constant_N_per_m": {"Cu": 70, "Fe": 107, "Si": 215, "Se": 148}, "rms_displacement_along_one_axis_at_298_K_Å": {"Cu": 0.127, "Fe": 0.11, "Si": 0.092, "Se": 0.098}, "rms_displacement_along_one_axis_at_0_K_Å": {"Cu": 0.053, "Fe": 0.049, "Si": 0.049, "Se": 0.042}, "rms_displacement_by_axis_at_298_K_Å": {"Cu": {"c": 0.129, "perpendicular to c": 0.126}, "Fe": {"c": 0.119, "perpendicular to c": 0.104}, "Si": {"c": 0.092, "perpendicular to c": 0.091}, "Se": {"c": 0.097, "perpendicular to c": 0.098}}}, "ground_state": {"method": "r²SCAN", "program": "dft", "energy_above_hull_meV_per_atom": 19, "magnetic_order": "antiferromagnetic"}, "notes_on_the_results": {"notes": ["The zone's boundary is listed only where a wave doubles the cell. The softest mode there has 55% of its kinetic energy on Cu and 45% on Se, and moves the atoms mostly perpendicular to c. Cu moves furthest.", "The forces are those of its calculated antiferromagnetic order at 0 K.", "The remaining notes are on the crystal's structure and ground state.", "Without a U, the gap in r²SCAN of a compound with moments on an open d shell can be several times too narrow."]}, "run_times": {"this_property": ["r²SCAN single point, 114 runs (spin-polarised): from 46 s (16 atoms, 192 k-points) to 3.4 min (32 atoms, 96 k-points) on 16 vCPUs (AMD EPYC), summing to 3.7 h.", "PBEsol+U single point, 4 runs (16 atoms, spin-polarised): from 10 s (24 k-points, light settings) to 32 s (30 k-points) on 4 vCPUs (AMD EPYC), summing to 71 s.", "PBEsol+U single point, 2 runs (16 atoms, spin-polarised): 16 s (120 k-points) and 30 s (160 k-points) on 16 vCPUs (AMD EPYC).", "PBEsol+U search for the lowest filling of the orbitals, 2 runs (16 atoms, spin-polarised, light settings): 26 s (12 k-points) and 43 s (15 k-points) on 4 vCPUs (AMD EPYC).", "PBEsol+U relaxation (16 atoms, 64 k-points, spin-polarised, 5 steps): 21 s on 16 vCPUs (AMD EPYC).", "PBEsol+U single point with band energies, 2 runs (16 atoms, 120 k-points, spin-polarised): 22 s (bands at 20 k-points) and 66 s (bands at 141 k-points) on 16 vCPUs (AMD EPYC).", "PBEsol+U DFPT permittivity and Born charges with their ground state, 2 runs (16 atoms, spin-polarised): 8.0 min (81 k-points, 160-point k-mesh for the field's response in a reduced basis) and 3.7 h (288 k-points) on 32 vCPUs.", "phonopy, phonon spectrum and thermal properties from given force constants (8 atoms): 3 s on 4 vCPUs (Intel Xeon).", "phonopy, phonon density of states from given force constants (8 atoms): 2 s on 4 vCPUs (Intel Xeon).", "phonopy, phonon dispersion from given force constants (8 atoms): 1 s on 4 vCPUs (Intel Xeon).", "Together these used 183 vCPU-hours."]}}